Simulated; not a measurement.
{"step": "CH3NH2* → CH3* + NH2*", "face": "C49-TiSi₂(021)", "about": "Part of a network of reactions for the thermal atomic layer deposition of TiSi2 on itself. The slab was cut from the crystal at rev-vdW-DF2's lattice (a = 3.537, b = 13.585, c = 3.572 Å), and is 8.6 Å thick, with its lowest 56% of atoms held and Si outermost. In rev-vdW-DF2 it had the lowest surface energy, by only 0.1%, of 34 endings of 9 low-index faces that aren't polar, each in its smallest cell, at chemical potentials midway between those of the film's equilibria with its two neighbouring solids. In rev-vdW-DF2's tests of this slab with Cl, CO and an adatom, a finer k-mesh than the energies' moved an energy of adsorption by up to 0.010 eV (0.7%), a wider cell (where the site was the same) by 0.01 eV (0.8%), and more held layers by 0.04 eV (3.3%), where the percentages are of those energies' mean size. By rev-vdW-DF2's static energies this ending would take up more Si even at the film's Si-poor limit, so a lone fragment here binds to a face that would probably be partly covered. The solid TiSi2 of a cycle's reactions is the usual form, against which this one's static energy is -0.015 eV an atom in rev-vdW-DF2. The film is taken to be this form of the crystal, though it may grow in another, or be amorphous.", "method": "Plane-wave PAW DFT in our DFT code. rev-vdW-DF2 made the structures and vibrations, from starts that learned potentials proposed, and r²SCAN+rVV10, optB88-vdW and RPBE are single points on those structures. optB88-vdW is close kin to rev-vdW-DF2, so their agreement shows little, and RPBE has no dispersion, so it binds large fragments too weakly. A star marks what is adsorbed. Each fragment is alone in its cell on a clean face, where a film that grows is crowded and rough. Energies are electronic, with no zero-point energy unless they say so. The slab is Ti30Si60, with its lowest 50 atoms held, in a cell of 1.36 nm² by 25 Å, with a dipole correction. Its k-mesh is 2×2 shifted for structures and 3×3 for energies, which are extrapolated from a Gaussian smearing of 0.2 eV. Each energy had a search for lower electronic states. rev-vdW-DF2's also tested for a magnet, and the other methods have spin only where it found one. Wavenumbers are with the slab held still, so by the reduced mass the stretch of a bond to one of its atoms is too low, by up to about half where that atom is much the lighter. Reactants and products are each at their lowest found, and apart, from runs that aren't among those timed here. Free molecules and solids were relaxed in rev-vdW-DF2 too, in cells and meshes of their own, and each method has one cutoff for them and the slab. Atoms count as bonded within 1.22 times the sum of their covalent radii plus 0.1 Å, and hollows of different stacking aren't told apart.", "search": "The learned potential PET-MAD began 18 scans and 40 guesses with the bonds half made, and refined the lowest, which it also tried at 24 other places. Another learned potential climbed from 32 copies of the lowest tops. DFT tried 2 of the lowest paths, and a lower one may exist. Moves between sites and conformers are taken to be faster than the step. One calculator jumped between all these structures, which is the likely cause of any warning on its trajectory's energy.", "known_errors": ["Against 15 barriers of small molecules on Ru, Rh, Ir and NiAl, derived from measurements (three are those of functionals that match molecular beams, one of them RPBE), the mean absolute error was 0.41 eV (46% of the mean size) in rev-vdW-DF2, 0.50 (55%) in r²SCAN+rVV10, 0.35 (39%) in optB88-vdW and 0.16 (18%) in RPBE. On average rev-vdW-DF2 put the 7 from the gas 0.56 eV (77%) too low, the 5 splittings on the surface 0.29 eV (31%) too low and the 3 recombinations 0.28 eV (22%) too high. In rev-vdW-DF2, 29 differences between them of over 0.2 eV (0.87 on average) were 58% off, and 86% had the right sign. So rev-vdW-DF2 missed our pass mark (0.2 eV and 25%, with differences under 50% off and 85% right in sign). RPBE met it. Trends between faces are barely tested. No measured case had a halogen, a precursor or a large ligand, or was on Mo or a silicide.", "A random 162 steps were searched again on PET-MAD alone, about three times as hard and from another seed. In rev-vdW-DF2 its top was over 0.1 eV lower (about 14% of a typical barrier) in 24, and that much higher in 11. Only 10 of the lower ones were converged saddles that lead to the products, and those were at most 0.5 eV lower.", "As a test of the program alone, VASP made r²SCAN+rVV10 single points on the same structures for 1099 steps of smaller fragments without spin. Its barriers differed from our DFT code's by a mean 0.004 eV (0.6% of their mean size), and by at most 0.03."], "outcome": "The top is a saddle that was converged on DFT's forces, with a negative curvature along its mode. DFT relaxations from its two sides gave the structures before and after it. Those could stop at 0.05 eV/Å, so either may be a shelf and no true minimum.", "top_above_the_reactants_eV": {"rev-vdW-DF2": 1.47, "r²SCAN+rVV10": 1.39, "optB88-vdW": 1.41, "RPBE": 1.55, "range": "0.16 eV, 11% of their mean size (0.08 eV without RPBE)"}, "top_above_the_free_molecule_eV": {"rev-vdW-DF2": 0.46, "r²SCAN+rVV10": 0.27, "optB88-vdW": 0.41, "RPBE": 1.03, "range": "0.76 eV, 140% of their mean size (0.19 eV without RPBE)", "signs": "agree"}, "reaction_energy_eV": {"rev-vdW-DF2": -1.67, "r²SCAN+rVV10": -1.88, "optB88-vdW": -1.66, "RPBE": -1.32, "range": "0.56 eV, 34% of their mean size (0.22 eV without RPBE)", "signs": "agree"}, "rates": {"about": "By transition-state theory, at kT/h over the highest in free energy of the top and the two sides, with no tunnelling, diffusion or count of equivalent paths. Where two fragments meet, a constant is per site, and is to be multiplied by both coverages. The adsorbate's atoms vibrate harmonically on a rigid slab, with imaginary modes and those under 50 cm⁻¹ raised to that, which understates the entropy of what is loosely bound.", "°C": [200, 300, 400], "forward": {"rev-vdW-DF2_zero_point_change_to_the_top_eV": -0.2, "rev-vdW-DF2_prefactor_over_the_top_at_300_°C_per_s": "2.4e+13", "log10_rate_constant_per_s": {"rev-vdW-DF2": [-0.2, 2.3, 4.1], "r²SCAN+rVV10": [0.6, 3.0, 4.7], "optB88-vdW": [0.3, 2.7, 4.5], "RPBE": [-1.1, 1.5, 3.4], "range": [1.7, 1.5, 1.3], "range_without_RPBE": [0.8, 0.7, 0.6]}}, "backward": {"rev-vdW-DF2_zero_point_change_to_the_top_eV": -0.08, "rev-vdW-DF2_prefactor_over_the_top_at_300_°C_per_s": "2.6e+14", "log10_rate_constant_per_s": {"rev-vdW-DF2": [-18.3, -12.5, -8.4], "r²SCAN+rVV10": [-19.7, -13.6, -9.4], "optB88-vdW": [-17.6, -11.9, -7.9], "RPBE": [-15.4, -10.1, -6.4], "range": [4.3, 3.5, 3.0], "range_without_RPBE": [2.1, 1.7, 1.5]}}, "from_the_gas": {"about": "Of an ideal gas that is trapped at every collision, and then either leaves or takes this step, on 15 sites a nm².", "collisions_per_site_and_s_at_10_Pa": [14000.0, 13000.0, 12000.0], "log10_chance_per_collision": {"rev-vdW-DF2": [-6.9, -6.0, -5.3], "r²SCAN+rVV10": [-4.8, -4.3, -3.9], "optB88-vdW": [-6.3, -5.6, -5.0], "RPBE": [-12.9, -11.0, -9.6], "range": [8.1, 6.7, 5.7], "range_without_RPBE": [2.1, 1.7, 1.4]}}}, "in_rev-vdW-DF2": {"apart": {"CH3NH2*": "N to 1 Si", "CH3*": "C to 1 Si; H to 1 Ti", "NH2*": "N to 1 Si and 1 Ti"}, "along_the_path": {"before": {"eV_against_the_top_on_the_structures_mesh": -1.42, "parting_C1–N5_Å": 1.49, "bonded": "N to 1 Si"}, "top": {"eV_against_the_top_on_the_structures_mesh": 0.0, "parting_C1–N5_Å": 2.27, "bonded": "N to 1 Si"}, "after": {"eV_against_the_top_on_the_structures_mesh": -2.67, "parting_C1–N5_Å": 4.35, "bonded": "C to 1 Si; N to 1 Si and 1 Ti"}}, "at_the_top": {"bonds_to_the_slab_Å": {"N5–Si(s)": [1.8]}, "own_bonds_Å": {"C1–H2": 1.09, "C1–H3": 1.09, "C1–H4": 1.09, "N5–H6": 1.02, "N5–H7": 1.02}, "bader_charge_e": -0.51, "bader_charges_e": {"C1": -0.05, "H2": 0.04, "H3": 0.05, "H4": 0.05, "N5": -1.4, "H6": 0.4, "H7": 0.4}, "work_function_eV": {"clean": 4.95, "with_it": 4.44}, "moment_of_the_cell_μB": 0.68, "largest_move_of_a_slab_atom_Å": 0.25, "wavenumbers_cm-1": "511i 48 81 90 136 171 464 524 556 595 634 804 828 1364 1368 1468 3014 3184 3185 3323 3434", "structure_Å": "C1 0.00 0.00 2.88; H2 0.52 0.59 3.63; H3 -1.05 0.22 2.68; H4 0.36 -1.00 2.67; N5 0.82 0.97 1.00; H6 0.49 1.89 1.31; H7 1.78 0.77 1.30; Si(s) 0.14 0.18 -0.47"}}, "notes": ["No barrier was sought between the gas and its adsorbed state."], "run_times": ["a search for a fragment's poses with the learned potential PET-MAD (97 atoms): 359 s on 16 vCPUs (Intel Xeon).", "a search for a step's saddles with the learned potential PET-MAD (97 atoms): 2,113 s on 16 vCPUs (AMD EPYC).", "rev-vdW-DF2 search for a saddle and its ends in our DFT code, with the learned potential PET-MAD choosing the steps, 2 runs (97 atoms): 814 to 3,840 s each on 16 vCPUs (AMD EPYC, Intel Xeon).", "rev-vdW-DF2 relaxation of a slab in our DFT code (90 atoms): 52 s on 16 vCPUs (Intel Xeon).", "rev-vdW-DF2 single point on a slab in our DFT code, with a search for lower electronic states, 4 runs (90 to 97 atoms): 31 to 1,230 s each on 16 vCPUs (AMD EPYC, Intel Xeon).", "r²SCAN+rVV10 single point on a slab in our DFT code, with a search for lower electronic states, 3 runs (90 to 97 atoms): 119 to 289 s each on 16 vCPUs (AMD EPYC).", "optB88-vdW single point on a slab in our DFT code, with a search for lower electronic states, 3 runs (90 to 97 atoms): 33 to 468 s each on 16 vCPUs (AMD EPYC, Intel Xeon).", "RPBE single point on a slab in our DFT code, with a search for lower electronic states, 3 runs (90 to 97 atoms): 44 to 618 s each on 16 vCPUs (AMD EPYC, Intel Xeon).", "searches for saddles and their ends with a learned potential, and not DFT (97 atoms): 36 s on one shared H100.", "rev-vdW-DF2 force constants of an adsorbate by finite differences in our DFT code, 4 runs (97 atoms): 366 to 1,059 s each on 16 vCPUs (AMD EPYC, Intel Xeon)."]}